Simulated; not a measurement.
{"formula": "MnNi5Se", "space_group": "P4/mmm", "property": "magnetic ground state among collinear orders", "method": {"name": "r²SCAN", "program": "dft", "known_error": "On metals of V to Ni other than oxides and halides in our tests, it told rightly whether a magnet has a net moment or is an antiferromagnet in 82 of 96, made strong magnets' net moments 14% too large on average, and gave moments to 13 of 22 that have no magnetic order. Its competing phases and elements may have used any of our builds. Put on one zero, their energies agreed within 0.13 meV per atom in nine of ten, but about one magnetic run in fifty ended in another state."}, "notes": ["The moments are spins alone, and a site's is that within a sphere whose radius is about 0.4 of its atom's shortest bond.", "A label such as Ni1 counts that element's sites, in the structure's order.", "Plain r²SCAN's moments in the antiferromagnetic metals that we tested were about right where the measured ones are large, but 1 to 2 μB too high where those are about 2 μB or less. Plain r²SCAN also gives moments, small or large, to many metals that have no magnetic order."], "caution": "Some of these results are doubtful; see the notes after them.", "values": {"magnetic_order": "antiferromagnetic", "kind_of_order_is_decided_in_this_method": true, "net_moment_μB_per_formula_unit": 0.0, "site_moments_μB": {"Mn": [3.71, -3.71], "Ni1": [0.57, -0.57], "Ni2": [0.51, -0.51]}, "list_of_orders": [{"order": "the ground state's order (spins opposed in none of the Mn–Mn pairs at 3.59 Å and all at 6.74 Å)", "energy_meV_per_magnetic_atom": -3.8}, {"order": "spins opposed in none of the Mn–Mn pairs at 3.59 Å and half at 6.74 Å", "energy_meV_per_magnetic_atom": -1.1}, {"order": "parallel spins", "energy_meV_per_magnetic_atom": 0}, {"order": "spins opposed in half of the Mn–Mn pairs at 3.59 Å and none at 6.74 Å", "energy_meV_per_magnetic_atom": 33}, {"order": "spins opposed in all of the Mn–Mn pairs at 3.59 Å and none at 6.74 Å", "energy_meV_per_magnetic_atom": 42}]}, "structure": {"cell": {"a": 3.582, "c": 6.731}, "sites": [["Mn", "1a", 0, 0, 0], ["Ni", "1c", 0.5, 0.5, 0], ["Ni", "4i", 0, 0.5, 0.2636], ["Se", "1d", 0.5, 0.5, 0.5]], "relaxed_in": "r²SCAN", "starting_structure": "a calculated one from the Alexandria database"}, "ground_state": {"method": "r²SCAN", "program": "dft", "energy_above_hull_meV_per_atom": 147}, "notes_on_the_results": {"notes": ["By their coarse meshes of k-points, the list's energies can be several meV off.", "Spins are parallel out to 2.53 Å, and opposed in all of the Ni2–Ni2 pairs at 3.18 Å and in none at 3.55 Å. The spins form (001) layers 1.8 to 3.2 Å apart, three up and three down. The pairs that Se bridges at over 140° are Ni–Se–Ni at 4.79 Å (180°), all opposed.", "This is the lowest state found from eight collinear starts. The list's distances and energies, per Mn or Ni atom, are from rougher runs with fewer k-points, on the structure relaxed from parallel spins. With the two compared states relaxed and with the full k-points, this state lies 5.6 meV per Mn or Ni atom below parallel spins. The list leaves out further states, from +35 up."]}}